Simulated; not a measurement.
{"formula": "La2CuSnSe5", "space_group": "Cmc2_1", "property": "Bader charges", "method": {"name": "r²SCAN+rVV10, with Bader's analysis of the density", "program": "our DFT code", "known_error": "In our tests on over 100 crystals, our DFT code's and VASP's mean charges of an element differed by 0.01 e in the median, and by about 0.3 e at most, in perchlorates, where our DFT code's match a calculation with all the electrons."}, "notes": ["Sites are numbered by element in the order of the structure's list, and are given only where an element's atoms differ by 0.05 e or more.", "A Bader charge is not an oxidation state: in a salt it's usually smaller, and in an alloy it also counts how the atoms share the space.", "Our own script averages the atoms' charges, and gives any maximum of the density on a bond between two like atoms of a non-metal or metalloid to those atoms.", "Electrons between the atoms, as in an electride, count as an atom's unless the density has a maximum there.", "The values leave out spin–orbit coupling."], "structure": {"cell": {"a": 4.11, "b": 17.538, "c": 12.261}, "sites": [["La", "4a", 0, 0.1155, 0], ["La", "4a", 0, 0.1179, 0.3804], ["Cu", "4a", 0, 0.4956, 0.7013], ["Sn", "4a", 0, 0.1882, 0.6851], ["Se", "4a", 0, 0.0385, 0.6244], ["Se", "4a", 0, 0.2923, 0.0254], ["Se", "4a", 0, 0.297, 0.35], ["Se", "4a", 0, 0.3533, 0.6873], ["Se", "4a", 0, 0.4934, 0.3963]], "relaxed_in": "r²SCAN+rVV10", "starting_structure": "a calculated one from the Alexandria database"}, "values": {"mean_charges_e": {"La": 1.81, "Cu": 0.37, "Sn": 1.08, "Se": -1.01}, "charges_of_unlike_sites_e": {"Se1": -0.89, "Se2": -0.99, "Se3": -0.97, "Se4": -1.11, "Se5": -1.1}, "mean_basin_volumes_Å3": {"La": 21.5, "Cu": 14.2, "Sn": 20.5, "Se": 28.7}}, "ground_state": {"method": "r²SCAN+rVV10", "program": "our DFT code", "energy_above_hull_meV_per_atom": 60, "magnetic_order": "none"}, "run_times": {"this_property": ["Our DFT code, r²SCAN+rVV10 single point with Bader charges (18 atoms, 192 k-points): 72 s on 16 vCPUs (Intel Xeon)."]}}